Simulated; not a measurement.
{"formula": "Li3PmTm2Te6", "space_group": "C2/m", "property": "refractive index and optical absorption", "method": {"name": "r²SCAN+rVV10 by independent particles, moved to HSE06's gap, without excitons, local fields, phonons or spin–orbit coupling", "program": "our DFT code", "known_error": "We have no test with 4f electrons held in the core, and in our tests on 54 other crystals with direct gaps over 1.2 eV, it missed the refractive index measured below the gap by 3% on average."}, "notes": ["If p, d or f levels of Te form a band edge, spin–orbit coupling mixes them, which can brighten a weak or forbidden transition, though not one that parity forbids. The 4f electrons of Pm and Tm are held in the core, so every transition from or to them is missing, and the real crystal can absorb light below these onsets.", "The onsets share the error of HSE06's gap. In our tests on six semiconductors with 4f electrons in the core, HSE06's gap was narrower than the measured one, mostly an edge of absorption, by 0.35 eV on average and by up to 0.6.", "Coordinates of k are in the reciprocal axes of the conventional cell.", "The remaining notes are on the crystal's structure and ground state.", "Pm and Tm are calculated as trivalent, with their 4f electrons held in the core, so those moments and levels are left out. Their PAW files are pslibrary's, regenerated with an added f projector that was set by agreement with VASP.", "Tm's empty 4f level may really lie below the conduction band, and narrow the gap.", "The gap in r²SCAN+rVV10 is typically 20 to 30% too narrow, by our tests.", "With spin–orbit coupling a gap in r²SCAN+rVV10 is usually too narrow, so it needn't be nearer the real one than the gap without.", "The ground state's values with spin–orbit coupling are our DFT code's without it, plus the changes that VASP finds in r²SCAN, since our DFT code can't add it with our PAW files that hold 4f electrons in the core."], "caution": "Some of these results are doubtful; see the notes after them.", "structure": {"cell": {"a": 7.479, "b": 12.956, "c": 7.44, "beta": 109.55}, "sites": [["Li", "2a", 0, 0, 0], ["Li", "4g", 0, 0.335, 0], ["Pm", "2d", 0, 0.5, 0.5], ["Tm", "4h", 0, 0.1669, 0.5], ["Te", "4i", 0.2421, 0, 0.7552], ["Te", "8j", 0.2439, 0.1713, 0.2457]], "relaxed_in": "r²SCAN+rVV10", "starting_structure": "a calculated one from the Alexandria database"}, "values": {"refractive_index_at_long_wavelengths": 2.77, "electronic_permittivity": 7.68, "refractive_index_at_589_nm": 3.16, "refractive_index_at_589_nm_by_polarisation": {"perpendicular to the ab plane": 2.98, "along b": 3.25, "along a": 3.25}, "birefringence_at_long_wavelengths": 0.138, "birefringence_at_589_nm": 0.271, "abbe_number": null, "onset_of_direct_absorption_at_1_per_μm_eV": 2.76, "onset_above_band_gap_eV": 1.22, "onset_of_direct_absorption_at_10_per_μm_eV": 2.87, "direct_absorption_at_589_nm_per_μm": 0, "efficiency_of_an_ideal_solar_cell_0.5_μm_thick_by_direct_absorption_percent": 5.0}, "ground_state": {"method": "r²SCAN+rVV10", "program": "our DFT code", "energy_above_hull_meV_per_atom": 3, "magnetic_order_without_4f_moments": "none"}, "notes_on_the_results": {"notes": ["Every transition is moved up by 0.34 eV, which makes the least direct gap 2.21 eV, as in HSE06. The band gap in HSE06 is 1.54 eV, and without phonons nothing is absorbed between the two.", "The transition across r²SCAN+rVV10's least direct gap, at a point near k = (0, 0.74, 0), is weak: its Kane energy 2|p|²/m is 0.01 eV, as a mean over polarisations. The first transition at that point whose mean Kane energy is 1 eV or more lies 0.77 eV higher.", "Direct absorption that is under 1 per μm, but can still matter in a thick piece, begins at the least direct gap of 2.21 eV.", "The polarisations' onsets lie close together: their spread, from where one reaches 1 per μm to where all do, is 0.04 eV.", "Up to 9 eV, the mean ε₂, smoothed by 0.1 eV, has peaks of 17 at 3.1 eV and 12 at 5.3 eV.", "The mean index rises by 0.5150 from 656 to 486 nm, for an Abbe number of 4.2, which doesn't count, since the crystal absorbs at or near those wavelengths.", "Sunlight (AM1.5G) offers 27.7 mA/cm² above the band gap of 1.54 eV, of which a film 500 nm thick on a mirror, with no reflection at its front, absorbs 4.6 by direct transitions. With only the radiative loss of a perfect absorber with that gap, a film's efficiency would be 5.0%. With so indirect a gap a real film also absorbs with a phonon's help, as silicon does, and could be far more efficient.", "Spin–orbit coupling, which is left out, narrows the least direct gap by an estimated 0.12 eV, and may move the onsets by as much. The absorption at 589 nm could then be much stronger.", "The remaining notes are on the crystal's structure and ground state.", "The ground state's band edges weren't searched for again with spin–orbit coupling, so its gap with that may be too wide."]}, "run_times": {"this_property": ["Our DFT code, HSE06 single point with band energies (12 atoms, 60 k-points, bands at 3 k-points): 3.0 min on 32 vCPUs (Intel Xeon).", "Our DFT code, r²SCAN+rVV10 single point with independent-particle optics (12 atoms, 60 k-points, 30-point k-mesh for the optics, 145 bands, k·p interpolation between the k-points): 3.3 min on 4 vCPUs (Intel Xeon).", "Our DFT code, r²SCAN+rVV10 single point with independent-particle optics (12 atoms, 60 k-points, 1 k-point for the optics, 38 empty bands): 53 s on 4 vCPUs (Intel Xeon).", "Together these used 1.9 vCPU-hours."]}}